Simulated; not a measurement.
{"formula": "MgPt2RhO6", "space_group": "Cmmm", "property": "band gap", "method": {"name": "HSE06, without phonons or spin–orbit coupling", "program": "dft", "known_error": "We have no test on such magnets, and in our tests on 44 magnetic insulators of 3d metals HSE06 missed the measured gap by 0.7 eV on average."}, "notes": ["The least direct gap is taken within one spin.", "In our tests on eight semiconductors of Ru or Ir, HSE06's gaps were 0.3 eV wider than measured on average, and r²SCAN's were the nearer in six.", "HSE06's band edges were sought on its k-mesh, at points where the ground state's bands lie at or near their edges, and where its own levels pointed to a narrower gap. So a place that symmetry doesn't fix is usually taken from those bands, and is only rough.", "HSE06 with spin–orbit coupling isn't set up here for magnets.", "Spin–orbit coupling, which is left out, may change this gap.", "An atomic sphere holds only a third to three quarters of a 4d or 5d ion's spin.", "Coordinates of k are in the reciprocal axes of the conventional cell.", "The remaining notes are on the crystal's structure and ground state.", "Without a U, r²SCAN can turn an insulating oxide or halide with moments into a metal.", "r²SCAN can give a metal moments that are too large, or that the real one lacks, and can choose the wrong order."], "caution": "Some of these results are doubtful; see the notes after them.", "values": {"band_gap_eV": 0.18, "gap_type": "between opposite spins", "valence_top_at": "zone-boundary point k = (0, 1, 0.5)", "conduction_bottom_at": "Γ", "least_direct_gap_eV": 1.19, "least_direct_gap_at": "near k = (0, 0, 0.3)", "band_gap_with_spin_orbit_eV": null, "sizes_of_the_largest_moments_within_atomic_spheres_μB": {"Rh": 0.67}}, "structure": {"cell": {"a": 7.076, "b": 9.992, "c": 3.138}, "sites": [["Mg", "2a", 0, 0, 0], ["Pt", "4f", 0.25, 0.25, 0.5], ["Rh", "2b", 0.5, 0, 0], ["O", "4j", 0, 0.1477, 0.5], ["O", "8p", 0.2088, 0.3724, 0]], "relaxed_in": "r²SCAN", "starting_structure": "a calculated one from the Open Quantum Materials Database"}, "ground_state": {"method": "r²SCAN", "program": "dft", "energy_above_hull_meV_per_atom": 64, "band_gap_eV": 0.0, "band_gap_with_spin_orbit_eV": 0.0, "magnetic_order": "ferromagnetic", "kind_of_order_is_decided_in_this_method": false}, "notes_on_the_results": {"notes": ["The valence top is in the majority spin, and the conduction bottom in the other.", "HSE06's result is from a start with a U on the d or f orbitals (but none in the result), which ends 1 meV per atom below the usual start, with no atom moved.", "HSE06's run for the gap ends with other moments than the ground state's: the net moment per formula unit goes from 0.38 to 1.00 μB.", "HSE06 can hold up moments and open a false gap in a compound of a 4d or 5d metal that is really a metal, as many ruthenates and molybdates are.", "The remaining notes are on the crystal's structure and ground state.", "The magnetic order is undecided, since the lowest states are too close to rank with confidence."]}, "run_times": {"this_property": ["HSE06 single point with band energies, 6 runs (10 atoms, 150 k-points, spin-polarised): from 26 s (bands at 7 k-points) to 47 s (bands at 11 k-points) on 16 vCPUs (AMD EPYC), summing to 3.4 min.", "PBEsol+U single point (10 atoms, 45 k-points, spin-polarised): 5 s on 4 vCPUs (AMD EPYC).", "HSE06 single point (10 atoms, 150 k-points, spin-polarised): 20 s on 16 vCPUs (AMD EPYC).", "Together these used 60 vCPU-minutes."]}}